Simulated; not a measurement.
{"formula": "Mg4PdCu", "space_group": "I422", "property": "plasma frequency and Fermi velocity", "method": {"name": "r²SCAN", "program": "The DFT code and BoltzTraP2 26.3.1", "known_error": "In our tests on 28 metals, its plasma frequencies missed the measured ones by 13% in the median and were mostly too high, most of all in the magnets Fe and FeSn, at 1.7 and 2.6 times the measured."}, "notes": ["BoltzTraP2 interpolated the bands from 1183 irreducible k-points. The sums over the Fermi surface are at 300 K, without spin–orbit coupling. The plasma frequency is Drude's, unscreened. All electrons are taken to have one mean free path λ, which isn't calculated. Correlations that make electrons heavier are left out."], "structure": {"cell": {"a": 6.387, "c": 5.377}, "sites": [["Mg", "8j", 0.1715, 0.6715, 0.25], ["Pd", "2a", 0, 0, 0], ["Cu", "2b", 0, 0, 0.5]], "relaxed_in": "r²SCAN", "starting_structure": "a calculated one from the Alexandria database"}, "values": {"plasma_frequency_eV": 6.71, "rms_fermi_velocity_1e5_m_per_s": 9.3, "resistivity_times_mean_free_path_1e-16_ohm_m2": 10.7, "lowest_plasma_frequency_eV": 6.18, "highest_plasma_frequency_eV": 6.95, "resistivity_times_mean_free_path_along_best_axis_1e-16_ohm_m2": 10.4, "resistivity_times_mean_free_path_along_worst_axis_1e-16_ohm_m2": 11.4}, "ground_state": {"method": "r²SCAN", "program": "dft", "energy_above_hull_meV_per_atom": 8, "magnetic_order": "none"}, "notes_on_the_results": {"notes": ["The plasma frequency is 6.95 eV in the ab plane and 6.18 along c, with a root mean square of 6.71. On their own k-mesh, these sums have 0.36 states per eV and atom at the Fermi level.", "The resistivity times λ is 10.4 × 10⁻¹⁶ Ω m² in the ab plane and 11.4 along c, with a harmonic mean of 10.7."]}, "run_times": {"this_property": ["r²SCAN single point with band energies, 5 runs (6 atoms, 360 k-points): from 22 s (bands at 75 k-points) to 41 s (bands at 320 k-points) on 4 vCPUs (AMD EPYC), summing to 2.5 min.", "r²SCAN single point with band energies, 2 runs (6 atoms, 360 k-points): 15 s (bands at 453 k-points) and 26 s (bands at 1,183 k-points) on 16 vCPUs (AMD EPYC).", "BoltzTraP2, band interpolation and Boltzmann transport, 4 runs (6 atoms, 5 bands): from 10 s (453 irreducible k-points) to 17 s (1,183 irreducible k-points) on 4 vCPUs (AMD EPYC), summing to 49 s.", "Together these used 24 vCPU-minutes."]}}